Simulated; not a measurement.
{"formula": "MgSO4·H2O", "space_group": "C2/c", "property": "phonon spectrum", "method": {"name": "harmonic phonons by finite displacements in r²SCAN", "program": "The DFT code for the forces and phonopy 4.13 for the dynamical matrices, with our own scripts for the force constants, their interpolation and the sums", "known_error": "In our tests of r²SCAN on insulators without moments, the highest optical frequency at Γ, without any longitudinal shift, was typically 1.3% from the measured one (91 crystals) and the entropy at 298 K 1.2% (62), with nine in ten within about 6 and 4%, but one soft polar mode was 30% too low. Those tests had phonopy's usual interpolation, and not this one, which hasn't been tested against measurement. It's least sure for the softest sound waves, which it can make too stiff or too soft, and so for the displacements, above all in layers, chains or molecules."}, "notes": ["The force constants are from frozen waves at 6 distinct wavevectors, on a superlattice that is at least 10 Å across. One further wave was calculated apart, and the interpolation doesn't use it.", "The LO–TO splitting is from Born charges and ε∞ found by perturbation theory with r²SCAN.", "The optical frequencies at Γ are without the shift of the longitudinal modes.", "The sums over the modes are given whether or not the crystal survives to each temperature, and leave out anharmonicity and thermal expansion.", "An instability between the calculated wavevectors could be missed, as could a weak one to a uniform strain.", "The Debye temperature is that of a Debye spectrum with the same mean frequency, and can lie far from the usual one, which rests on the sound waves.", "Wavevectors q are in the reciprocal axes of the conventional cell. After ≡ comes the shortest equivalent one.", "The remaining notes are on the crystal's structure and ground state.", "The gap in r²SCAN is typically 20 to 30% too narrow, by our tests."], "structure": {"cell": {"a": 6.783, "b": 7.775, "c": 7.507, "beta": 116.09}, "sites": [["Mg", "4c", 0.25, 0.25, 0], ["H", "8f", 0.0875, 0.0439, 0.7057], ["S", "4e", 0, 0.4113, 0.25], ["O", "4e", 0, 0.8812, 0.25], ["O", "8f", 0.0259, 0.3037, 0.1013], ["O", "8f", 0.1972, 0.477, 0.8466]], "relaxed_in": "r²SCAN", "starting_structure": "a measured one from the Crystallography Open Database"}, "values": {"has_imaginary_modes": false, "highest_frequency_cm-1": 3393, "optical_frequencies_at_gamma_cm-1": [65, 116, 119, 123, 139, 197, 203, 222, 225, 231, 231, 241, 256, 277, 319, 328, 329, 359, 375, 377, 386, 425, 436, 504, 532, 588, 593, 620, 621, 624, 630, 697, 703, 910, 946, 957, 973, 1024, 1024, 1087, 1105, 1117, 1144, 1187, 1223, 1589, 1603, 3309, 3309, 3312, 3327], "highest_longitudinal_frequency_at_gamma_cm-1": 3391, "frequencies_at_zone_boundary_cm-1": {"q = (0, 0, 1/2)": [65, 65, 104, 104, 112, 112, 127, 127, 185, 185, 216, 216, 232, 232, 240, 240, 313, 313, 342, 342, 363, 363, 397, 397, 430, 430, 519, 519, 600, 600, 616, 616, 629, 629, 706, 706, 947, 947, 966, 966, 1024, 1024, 1097, 1097, 1132, 1132, 1241, 1241, 1596, 1596, 3311, 3311, 3319, 3319], "q = (1/2, 1/2, 1/2)": [70, 89, 108, 109, 119, 135, 166, 172, 192, 213, 213, 228, 230, 240, 246, 254, 302, 318, 323, 332, 360, 373, 378, 397, 422, 429, 499, 520, 603, 620, 621, 633, 652, 656, 660, 706, 921, 927, 969, 970, 1019, 1028, 1095, 1104, 1152, 1154, 1201, 1250, 1600, 1604, 3309, 3312, 3339, 3352], "q = (1/2, 1/2, 0)": [76, 79, 108, 130, 142, 144, 160, 181, 185, 198, 205, 214, 231, 250, 250, 254, 303, 310, 345, 351, 358, 360, 377, 379, 422, 423, 510, 512, 603, 620, 624, 629, 654, 654, 674, 680, 930, 958, 962, 977, 1022, 1024, 1081, 1107, 1135, 1174, 1214, 1230, 1593, 1610, 3308, 3318, 3333, 3352], "q = (1, 0, 0) ≡ (0, 1, 0)": [94, 116, 123, 140, 151, 160, 171, 184, 191, 196, 206, 208, 218, 250, 252, 260, 291, 311, 327, 330, 358, 361, 380, 396, 418, 436, 530, 539, 589, 593, 602, 624, 625, 632, 689, 705, 906, 932, 963, 981, 1019, 1029, 1085, 1108, 1165, 1195, 1198, 1209, 1599, 1623, 3309, 3312, 3320, 3341], "q = (1, 0, 1/2)": [114, 114, 140, 140, 158, 158, 168, 168, 185, 185, 211, 211, 240, 240, 250, 250, 300, 300, 343, 343, 351, 351, 383, 383, 419, 419, 534, 534, 592, 592, 614, 614, 628, 628, 698, 698, 933, 933, 966, 966, 1023, 1023, 1092, 1092, 1170, 1170, 1214, 1214, 1611, 1611, 3309, 3309, 3332, 3332]}, "dispersion_cm-1": {"(ζ, 0, 0)": {"ζ = 0": [0, 0, 0, 65, 116, 119, 123, 139, 203, 207, 222, 225, 231, 231, 256, 277, 290, 319, 328, 333, 368, 377, 386, 396, 425, 436, 504, 532, 588, 602, 621, 625, 630, 657, 697, 703, 946, 957, 973, 993, 1024, 1024, 1087, 1117, 1144, 1162, 1206, 1223, 1589, 1603, 3309, 3312, 3327, 3365], "ζ = 1/2*": [92, 99, 121, 134, 137, 149, 150, 172, 182, 193, 214, 216, 229, 240, 241, 257, 304, 319, 334, 342, 368, 371, 378, 381, 422, 424, 510, 513, 606, 606, 629, 633, 650, 660, 673, 677, 933, 956, 958, 984, 1021, 1025, 1082, 1117, 1161, 1169, 1202, 1218, 1593, 1609, 3307, 3321, 3334, 3352], "ζ = 1": [94, 116, 123, 140, 151, 160, 171, 184, 191, 196, 206, 208, 218, 250, 252, 260, 291, 311, 327, 330, 358, 361, 380, 396, 418, 436, 530, 539, 589, 593, 602, 624, 625, 632, 689, 705, 906, 932, 963, 981, 1019, 1029, 1085, 1108, 1165, 1195, 1198, 1209, 1599, 1623, 3309, 3312, 3320, 3341]}, "(0, ζ, 0)": {"ζ = 0": [0, 0, 0, 65, 116, 119, 126, 139, 197, 203, 222, 225, 231, 235, 241, 256, 277, 328, 329, 339, 359, 375, 379, 425, 432, 441, 504, 539, 588, 593, 620, 621, 625, 636, 697, 703, 910, 947, 957, 973, 1024, 1031, 1087, 1105, 1117, 1187, 1220, 1223, 1589, 1610, 3309, 3309, 3312, 3339], "ζ = 1/2*": [66, 83, 110, 116, 117, 144, 150, 178, 179, 189, 206, 207, 238, 243, 245, 258, 284, 323, 331, 339, 360, 365, 378, 404, 425, 437, 523, 534, 585, 594, 610, 622, 626, 633, 697, 702, 908, 938, 961, 978, 1024, 1026, 1087, 1109, 1137, 1197, 1210, 1211, 1594, 1616, 3310, 3314, 3314, 3340], "ζ = 1": [94, 116, 123, 140, 151, 160, 171, 184, 191, 196, 206, 208, 218, 250, 252, 260, 291, 311, 327, 330, 358, 361, 380, 396, 418, 436, 530, 539, 589, 593, 602, 624, 625, 632, 689, 705, 906, 932, 963, 981, 1019, 1029, 1085, 1108, 1165, 1195, 1198, 1209, 1599, 1623, 3309, 3312, 3320, 3341]}, "(0, 0, ζ)": {"ζ = 0": [0, 0, 0, 65, 117, 119, 123, 139, 203, 216, 225, 225, 231, 231, 243, 256, 277, 319, 328, 345, 360, 377, 386, 410, 425, 436, 504, 532, 588, 607, 621, 621, 625, 630, 697, 715, 946, 949, 957, 973, 1024, 1024, 1087, 1116, 1117, 1144, 1223, 1255, 1589, 1603, 3309, 3312, 3312, 3327], "ζ = 1/4*": [39, 48, 68, 80, 114, 116, 132, 132, 194, 204, 216, 222, 230, 233, 242, 247, 292, 323, 328, 346, 358, 375, 387, 406, 426, 434, 509, 529, 592, 606, 618, 619, 626, 630, 700, 712, 945, 949, 961, 971, 1024, 1024, 1089, 1107, 1124, 1140, 1229, 1252, 1591, 1601, 3309, 3312, 3314, 3324], "ζ = 1/2": [65, 65, 104, 104, 112, 112, 127, 127, 185, 185, 216, 216, 232, 232, 240, 240, 313, 313, 342, 342, 363, 363, 397, 397, 430, 430, 519, 519, 600, 600, 616, 616, 629, 629, 706, 706, 947, 947, 966, 966, 1024, 1024, 1097, 1097, 1132, 1132, 1241, 1241, 1596, 1596, 3311, 3311, 3319, 3319]}}, "density_of_states": {"bin_width_cm-1": 200, "percent_of_modes": [18, 26, 9, 14, 7, 11, 3, 2, 2, 0, 0, 0, 0, 0, 0, 0, 7]}, "mean_frequency_cm-1": 775, "mean_frequency_by_element_cm-1": {"Mg": 319, "H": 1706, "S": 699, "O": 509}, "debye_temperature_of_the_mean_frequency_K": 1487, "widest_gap_cm-1": 1684, "branch_groups": [{"branches": 26, "range_cm-1": [0, 441], "kinetic_energy_percent": {"O": 67, "Mg": 22}}, {"branches": 2, "range_cm-1": [499, 539], "kinetic_energy_percent": {"O": 90}}, {"branches": 8, "range_cm-1": [585, 740], "kinetic_energy_percent": {"O": 60, "H": 20, "S": 17}}, {"branches": 4, "range_cm-1": [906, 995], "kinetic_energy_percent": {"H": 89}}, {"branches": 2, "range_cm-1": [1019, 1031], "kinetic_energy_percent": {"O": 92}}, {"branches": 6, "range_cm-1": [1081, 1272], "kinetic_energy_percent": {"O": 56, "S": 41}}, {"branches": 2, "range_cm-1": [1589, 1623], "kinetic_energy_percent": {"H": 94}}, {"branches": 4, "range_cm-1": [3307, 3393], "kinetic_energy_percent": {"H": 94}}], "zero_point_energy_meV_per_atom": 144.2, "vibrational_free_energy_meV_per_atom": {"50 K": 144, "100 K": 143, "200 K": 137, "298 K": 126, "600 K": 65, "1000 K": -61}, "vibrational_entropy_J_per_K_mol_atoms": {"50 K": 0.7, "100 K": 3.0, "200 K": 8.4, "298 K": 13.3, "600 K": 24.9, "1000 K": 35.3}, "isochoric_heat_capacity_J_per_K_mol_atoms": {"50 K": 1.8, "100 K": 5.3, "200 K": 10.4, "298 K": 13.8, "600 K": 19.1, "1000 K": 21.7}, "isochoric_specific_heat_at_298_K_J_per_g_K": 0.896, "mean_on_site_force_constant_N_per_m": {"Mg": 171, "H": 251, "S": 1285, "O": 420}, "rms_displacement_along_one_axis_at_298_K_Å": {"Mg": 0.087, "H": 0.161, "S": 0.079, "O": 0.105}, "rms_displacement_along_one_axis_at_0_K_Å": {"Mg": 0.052, "H": 0.133, "S": 0.042, "O": 0.062}, "rms_displacement_by_axis_at_298_K_Å": {"Mg": {"a": 0.085, "b": 0.088, "c": 0.084}, "H": {"a": 0.16, "b": 0.161, "c": 0.162}, "S": {"a": 0.071, "b": 0.077, "c": 0.079}, "O": {"a": 0.093, "b": 0.107, "c": 0.108}}}, "measured": ["The measured heat capacity is 14.86 J/(K·mol of atoms), corrected for excess water in the sample, at 298.15 K, by adiabatic calorimetry (from a paper on the web site conf.kstu.ru).", "The measured standard entropy is 14.54 J/(K·mol of atoms), corrected for excess water in the sample, at 298.15 K, by adiabatic calorimetry (from a paper on the web site conf.kstu.ru).", "A measured heat capacity is at constant pressure, and so tends to lie above one at constant volume. It also includes any share of the spins and of the conduction electrons.", "A measured entropy includes any share of the spins and of the conduction electrons, and what expansion adds, which a value at a fixed volume leaves out.", "Measured: heat capacity 33 cal/(mol K) for MgSO4(H2O) (282 K).", "Measured: heat capacity 139 J/(mol K) for MgSO4(H2O)1 (282 K).", "Measured: heat capacity 133.7 J/(mol K) for MgH2SO5 (298.15 K, adiabatic calorimetry).", "Measured: highest zone-centre phonon 3388 cm⁻¹ (powder, 295 K, Raman).", "Measured: highest zone-centre phonon 3367 cm⁻¹ (powder, 295 K, FTIR transmission in KBr).", "Measured: standard entropy 126.4 J/(mol K) for MgSO4(H2O), or 14.04 J/(K·mol of atoms) (kieserite, 298 K).", "Measured: standard entropy 30.2 cal/(mol K) for MgSO4(H2O)1 (298 K, crystalline).", "Measured: standard entropy 126.3 J/(mol K) for MgSO4(H2O)1 (298 K)."], "ground_state": {"method": "r²SCAN", "program": "dft", "energy_above_hull_meV_per_atom": 0, "magnetic_order": "none"}, "notes_on_the_results": {"notes": ["For the interpolation, each force constant, apart from the dipoles' part, which is summed by Ewald's method, is shared among its pair's periodic images, with weights that fall as the seventh power of their distance, and the shares are then adjusted to meet Born and Huang's conditions of rotational invariance and zero stress. That leaves the modes at the superlattice's own wavevectors as they were calculated.", "Calculated apart, the lowest mode is 37 cm⁻¹ at q = (0, 1/4, 0), where the interpolation gives 34.", "The zone's boundary is listed only where a wave doubles the cell. The softest mode there has 66% of its kinetic energy on O and 23% on S. O moves furthest.", "The dispersion's lines are in the reciprocal axes of the conventional cell, and run from Γ up to the wave that doubles the primitive cell. A point with * is interpolated, which is least sure for the lowest branches, and can make a real mode imaginary, or an imaginary one real. At ζ = 0 the longitudinal modes have their shift for that direction."]}, "run_times": {"this_property": ["r²SCAN single point, 34 runs (18 atoms): from 13 s to 24 s (both of those: 72 k-points) on 4 vCPUs (AMD EPYC), summing to 11 min.", "r²SCAN single point, 116 runs: from 9 s (36 atoms, 36 k-points) to 66 s (144 atoms, 12 k-points) on 16 vCPUs, summing to 32 min.", "r²SCAN DFPT permittivity and Born charges with their ground state (18 atoms, 63 k-points, further k-points of its own for the field's response): 8 s on 16 vCPUs (AMD EPYC).", "phonopy, phonon spectrum and thermal properties from given force constants (18 atoms): 6 s on 4 vCPUs (AMD EPYC).", "phonopy, phonon spectrum and thermal properties from given force constants (18 atoms): 55 s on 1 vCPU (Intel Xeon).", "phonopy, phonon density of states from given force constants (18 atoms): 20 s on 1 vCPU (Intel Xeon).", "phonopy, phonon dispersion from given force constants (18 atoms): 1 s on 1 vCPU (Intel Xeon).", "Together these used 9.4 vCPU-hours."]}}